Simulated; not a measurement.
{"formula": "C7H5ClN2O3", "space_group": "P2_1/c", "property": "spin–orbit splittings at the band edges", "method": {"name": "r²SCAN with spin–orbit coupling", "program": "dft", "known_error": "In our tests on 11 semiconductors with no atom heavier than tellurium, r²SCAN's split-off energies were typically 5% under the measured ones (in Carrier and Wei, arXiv:cond-mat/0403409), while its gaps are usually too narrow, and its spin splittings have had only one test against measurement (Sakano et al., arXiv:1205.3005)."}, "notes": ["The bands, and so the gap, were made self-consistent with spin–orbit coupling, with no atom moved.", "The crystal has an inversion, which with time reversal keeps every level twofold, so no band's spins are split.", "Coordinates of k are in the reciprocal axes of the conventional cell.", "The remaining notes are on the crystal's structure and ground state.", "In a crystal of molecules, the gap in r²SCAN+rVV10 was typically 35 to 45% narrower than by G₀W₀ in our tests."], "structure": {"cell": {"a": 8.879, "b": 7.16, "c": 13.571, "beta": 118.94}, "sites": [["C", "4e", 0.0229, 0.2142, 0.4801], ["C", "4e", 0.0582, 0.6303, 0.3939], ["C", "4e", 0.103, 0.7086, 0.4992], ["C", "4e", 0.1141, 0.1322, 0.189], ["C", "4e", 0.1944, 0.2155, 0.5623], ["C", "4e", 0.2389, 0.2076, 0.1676], ["C", "4e", 0.3216, 0.1269, 0.5344], ["H", "4e", 0.014, 0.6533, 0.1014], ["H", "4e", 0.1486, 0.0773, 0.2717], ["H", "4e", 0.3709, 0.2085, 0.2353], ["H", "4e", 0.4242, 0.5974, 0.9154], ["H", "4e", 0.4693, 0.7422, 0.8291], ["O", "4e", 0.2697, 0.0259, 0.4495], ["O", "4e", 0.3068, 0.6761, 0.1699], ["O", "4e", 0.3903, 0.6197, 0.5893], ["N", "4e", 0.2791, 0.717, 0.5915], ["N", "4e", 0.488, 0.1563, 0.6037], ["Cl", "4e", 0.2015, 0.537, 0.3567]], "relaxed_in": "r²SCAN+rVV10", "starting_structure": "a measured one from the Crystallography Open Database"}, "values": {"r²SCAN_gap_without_the_coupling_eV": 2.67, "r²SCAN_gap_with_the_coupling_eV": 2.67, "valence_top_at": "near k = (0.38, 0.31, −0.06)", "conduction_bottom_at": "zone-boundary point k = (0.5, 0.5, 0)", "valence_spin_splitting_meV": 0, "valence_spin_splitting_coefficient_α_eV_Å": 0, "conduction_spin_splitting_meV": 0, "conduction_spin_splitting_coefficient_α_eV_Å": 0}, "ground_state": {"method": "r²SCAN+rVV10", "program": "dft", "energy_above_hull_meV_per_atom": 408, "magnetic_order": "none"}, "notes_on_the_results": {"notes": ["Without the coupling, neither edge is a threefold level that lies clear of the other bands, so no split-off energy is given.", "The remaining notes are on the crystal's structure and ground state.", "Its volume ends 7% smaller than in the measured structure from which it began. The calculation leaves out thermal and zero-point expansion."]}, "run_times": {"this_property": ["r²SCAN single point, 2 runs (72 atoms): 11 s (18 k-points) and 38 s (60 k-points) on 16 vCPUs (Intel Xeon).", "r²SCAN single point with band energies, 3 runs (72 atoms, 18 k-points): from 18 s (bands at 61 k-points) to 33 s (bands at 32 k-points) on 16 vCPUs, summing to 69 s.", "r²SCAN+SOC single point with band energies (72 atoms, 18 k-points, with a search for the band edges over many further k-points): 61 s on 16 vCPUs (Intel Xeon).", "Together these used 48 vCPU-minutes."]}}